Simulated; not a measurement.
{"formula": "ScZr2Cu2", "space_group": "P4/mbm", "property": "relaxed structure and formation energy", "method": {"name": "r²SCAN", "program": "dft", "known_error": "On alloys and other crystals with few anions or none in our tests, it missed measured formation enthalpies by 0.05 eV per atom and volumes by 1.5% on average. Its competing phases and elements may have used any of our builds. Put on one zero, their energies agreed within 0.13 meV per atom in nine of ten, but about one magnetic run in fifty ended in another state."}, "notes": ["A learned potential took the relaxation's first steps, and DFT finished it. No distortion of lower symmetry was looked for, except any that an order of spins or orbitals brings, so the crystal may be unstable against one.", "The hull is built from a list of measured and predicted phases of these elements, in the same method. Most of those were relaxed by a learned potential and then loosely by DFT, which in a few left the potential's cell as it was.", "In our tests the cohesive energies of 22 transition metals missed by 0.4 eV per atom on average, and a compound carries its elements' errors in proportion.", "The states at the Fermi level are averaged over about 0.1 eV.", "The formation energy is relative to hcp Sc (ferromagnetic in r²SCAN, unlike the real metal; the moments lower that metal by about 40 meV per Sc atom), ω-Zr (lower in r²SCAN than its usual form) and fcc Cu.", "Our list of phases has no other structure of this formula, so none was compared."], "values": {"formation_energy_eV_per_atom": -0.108, "energy_above_hull_meV_per_atom": 77, "cohesive_energy_eV_per_atom": 4.75, "band_gap_eV": 0.0, "states_at_fermi_level_per_eV_per_atom": 1.04, "unenhanced_sommerfeld_coefficient_mJ_per_K2_per_mol_of_atoms": 2.46, "density_g_per_cm3": 6.31, "volume_Å3_per_atom": 18.66, "magnetic_order": "none", "dimensions_of_bonding": 3, "is_polar": false, "nearest_neighbours_Å": {"Cu–Cu": 2.58, "Zr–Cu": 2.75, "Sc–Cu": 2.96}, "neighbours": {"Sc": "4 Cu at 2.96 Å, 8 Zr at 3.23 Å and 2 Sc at 3.36 Å", "Zr": "6 Cu (2 at 2.75 and 4 at 2.78 Å), 4 Sc at 3.23 Å and 2 Zr at 3.36 Å", "Cu": "1 Cu at 2.58 Å, 6 Zr (2 at 2.75 and 4 at 2.78 Å) and 2 Sc at 2.96 Å"}, "lowest_mixture_of_other_formulas": [{"formula": "Zr2Cu", "space_group": "I4/mmm", "share_of_atoms": 0.6, "formation_energy_eV_per_atom": -0.128, "structure_is_from": "the Materials Project"}, {"formula": "ScCu", "space_group": "Pm-3m", "share_of_atoms": 0.4, "formation_energy_eV_per_atom": -0.27, "structure_is_from": "the Materials Project"}], "energy_above_that_mixture_meV_per_atom": 77}, "structure": {"cell": {"a": 7.447, "c": 3.364}, "sites": [["Sc", "2a", 0, 0, 0], ["Zr", "4h", 0.1709, 0.6709, 0.5], ["Cu", "4g", 0.3775, 0.8775, 0]], "relaxed_in": "r²SCAN", "before_relaxation": {"source": "a calculated one from the Alexandria database", "space_group": "P4/mbm", "cell": {"a": 7.568, "c": 3.297}, "sites": [["Sc", "2a", 0, 0, 0], ["Zr", "4h", 0.1721, 0.6721, 0.5], ["Cu", "4g", 0.3784, 0.8784, 0]]}}, "notes_on_the_results": {"notes": ["No lower state came from starting with parallel or opposed spins."]}, "run_times": {"relaxation_and_ground_state": ["The learned potential PET-MAD, first guess at the structure, which DFT may not use (10 atoms): 23 s on 4 vCPUs (AMD EPYC).", "r²SCAN single point, 9 runs (10 atoms): from 19 s (192 k-points, light settings) to 73 s (192 k-points, spin-polarised, light settings) on 4 vCPUs (Intel Xeon), summing to 5.7 min.", "r²SCAN single point, 7 runs (spin-polarised, light settings): from 9 s to 15 s (both of those: 20 atoms, 96 k-points) on 16 vCPUs (AMD EPYC), summing to 78 s.", "r²SCAN relaxation (10 atoms, 275 k-points, 5 steps): 5 s on 16 vCPUs (AMD EPYC).", "r²SCAN single point with band energies (10 atoms, 252 k-points, bands at 140 k-points): 7 s on 16 vCPUs (AMD EPYC).", "Together these used 48 vCPU-minutes."]}}